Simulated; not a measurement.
{"series": "Wet etching by HF, with 2 further water molecules: Si(SiH₃)–SiH₃, with H or F on the centre", "what_changes": "the number of F groups on the centre", "about": "These values are gathered from the members' own records, and the series may have further members that aren't given here. A pair of members is compared in the methods that have both. The methods disagree on it if two put it in opposite orders, each by more than any stated margin, and it's otherwise too close to tell if one is within that margin. Signs are counted likewise. A percentage is null where the mean size is within the margin. Agreement between methods doesn't show that they're right.", "quantities": [{"quantity": "the free-energy barrier at 25 °C, in kJ/mol, as the largest rise from the separate reactants, their complex or an intermediate", "methods_and_checks": ["Each cluster is a free molecule, whose name gives the bond that breaks after a dash, or as atoms 1 and 2 of its SMILES, and one step's rate isn't a film's etch rate. The functionals' values are def2-TZVPD single points by PySCF 2.15.1, in SMD water unless another continuum is named, on B3LYP-D4's structures, which a learned potential proposed, and with B3LYP-D4's vibrations. Any CCSD(T) is Psi4 1.11's DLPNO, with MP2's correction to the basis limit and ωB97M-V's solvation. The separate reactants are the cluster alone, and the etchant with its waters, each at 1 mol/L but for water, which is pure. Every method's barrier is along the path whose top is the lowest found by ωB97M-V, though it may start from a minimum beside that path, and every method's highest free energy is on that same path, which needn't be the lowest by the other methods. These calculations missed their check against measurements. ωB97M-V's barriers are 13 kJ/mol (17%) off on average for molecules in water, and order 49 of 53 clearly different pairs rightly, but its differences are about as far off as the measured ones are large. Against films' etch rates it's 27 kJ/mol (30%) off for Si, Ge and their compounds, and 44 (54%) too low for metals' oxides. It orders only 24 of 35 clear pairs of films rightly, and wrongly makes nitride faster than silica in dilute HF, and Ge slower than Si in H₂O₂."], "members": [{"member": "SiH₂(SiH₃)–SiH₃", "note": "Associative.", "ωB97M-V": 120.2, "PBE0-D3(BJ)": 120.3, "r²SCAN-D4": 115.5, "LC-ωPBE-D3(BJ)": 130.9, "CCSD(T)": 139.4, "ωB97M-V in C-PCM": 143.2}, {"member": "Si(SiH₃)F₂–SiH₃", "note": "Associative.", "ωB97M-V": 89.2, "PBE0-D3(BJ)": 91.8, "r²SCAN-D4": 79.6, "LC-ωPBE-D3(BJ)": 105.3, "CCSD(T)": 105.2, "ωB97M-V in C-PCM": 107.9}], "agreement": {"margin": 4.0, "all methods": {"on_each_member's_sign": {"agree": 2, "disagree": 0}, "on_each_pair's_order": {"agree": 1, "disagree": 0}}, "PBE0-D3(BJ) against ωB97M-V": {"on_each_member's_sign": {"agree": 2, "disagree": 0}, "on_each_pair's_order": {"agree": 1, "disagree": 0}, "mean_difference": 1.35, "mean_absolute_difference_as_percent_of_the_mean_size": 1.3, "mean_absolute_difference_in_changes_between_members_as_percent_of_their_mean_size": 8.1}, "r²SCAN-D4 against ωB97M-V": {"on_each_member's_sign": {"agree": 2, "disagree": 0}, "on_each_pair's_order": {"agree": 1, "disagree": 0}, "mean_difference": -7.15, "mean_absolute_difference_as_percent_of_the_mean_size": 6.8, "mean_absolute_difference_in_changes_between_members_as_percent_of_their_mean_size": 15.8}, "LC-ωPBE-D3(BJ) against ωB97M-V": {"on_each_member's_sign": {"agree": 2, "disagree": 0}, "on_each_pair's_order": {"agree": 1, "disagree": 0}, "mean_difference": 13.4, "mean_absolute_difference_as_percent_of_the_mean_size": 12.8, "mean_absolute_difference_in_changes_between_members_as_percent_of_their_mean_size": 17.4}, "CCSD(T) against ωB97M-V": {"on_each_member's_sign": {"agree": 2, "disagree": 0}, "on_each_pair's_order": {"agree": 1, "disagree": 0}, "mean_difference": 17.6, "mean_absolute_difference_as_percent_of_the_mean_size": 16.8, "mean_absolute_difference_in_changes_between_members_as_percent_of_their_mean_size": 10.3}, "ωB97M-V in C-PCM against ωB97M-V": {"on_each_member's_sign": {"agree": 2, "disagree": 0}, "on_each_pair's_order": {"agree": 1, "disagree": 0}, "mean_difference": 20.8, "mean_absolute_difference_as_percent_of_the_mean_size": 19.9, "mean_absolute_difference_in_changes_between_members_as_percent_of_their_mean_size": 13.9}}}, {"quantity": "the path's highest free energy above the separate reactants at 25 °C, in kJ/mol", "methods_and_checks": ["Each cluster is a free molecule, whose name gives the bond that breaks after a dash, or as atoms 1 and 2 of its SMILES, and one step's rate isn't a film's etch rate. The functionals' values are def2-TZVPD single points by PySCF 2.15.1, in SMD water unless another continuum is named, on B3LYP-D4's structures, which a learned potential proposed, and with B3LYP-D4's vibrations. Any CCSD(T) is Psi4 1.11's DLPNO, with MP2's correction to the basis limit and ωB97M-V's solvation. The separate reactants are the cluster alone, and the etchant with its waters, each at 1 mol/L but for water, which is pure. Every method's barrier is along the path whose top is the lowest found by ωB97M-V, though it may start from a minimum beside that path, and every method's highest free energy is on that same path, which needn't be the lowest by the other methods. These calculations missed their check against measurements. ωB97M-V's barriers are 13 kJ/mol (17%) off on average for molecules in water, and order 49 of 53 clearly different pairs rightly, but its differences are about as far off as the measured ones are large. Against films' etch rates it's 27 kJ/mol (30%) off for Si, Ge and their compounds, and 44 (54%) too low for metals' oxides. It orders only 24 of 35 clear pairs of films rightly, and wrongly makes nitride faster than silica in dilute HF, and Ge slower than Si in H₂O₂."], "members": [{"member": "SiH₂(SiH₃)–SiH₃", "ωB97M-V": 120.2, "PBE0-D3(BJ)": 120.3, "r²SCAN-D4": 115.5, "LC-ωPBE-D3(BJ)": 130.9, "CCSD(T)": 139.4, "ωB97M-V in C-PCM": 143.2}, {"member": "Si(SiH₃)F₂–SiH₃", "ωB97M-V": 89.2, "PBE0-D3(BJ)": 91.8, "r²SCAN-D4": 79.6, "LC-ωPBE-D3(BJ)": 105.3, "CCSD(T)": 105.2, "ωB97M-V in C-PCM": 107.9}], "agreement": {"margin": 4.0, "all methods": {"on_each_member's_sign": {"agree": 2, "disagree": 0}, "on_each_pair's_order": {"agree": 1, "disagree": 0}}, "PBE0-D3(BJ) against ωB97M-V": {"on_each_member's_sign": {"agree": 2, "disagree": 0}, "on_each_pair's_order": {"agree": 1, "disagree": 0}, "mean_difference": 1.35, "mean_absolute_difference_as_percent_of_the_mean_size": 1.3, "mean_absolute_difference_in_changes_between_members_as_percent_of_their_mean_size": 8.1}, "r²SCAN-D4 against ωB97M-V": {"on_each_member's_sign": {"agree": 2, "disagree": 0}, "on_each_pair's_order": {"agree": 1, "disagree": 0}, "mean_difference": -7.15, "mean_absolute_difference_as_percent_of_the_mean_size": 6.8, "mean_absolute_difference_in_changes_between_members_as_percent_of_their_mean_size": 15.8}, "LC-ωPBE-D3(BJ) against ωB97M-V": {"on_each_member's_sign": {"agree": 2, "disagree": 0}, "on_each_pair's_order": {"agree": 1, "disagree": 0}, "mean_difference": 13.4, "mean_absolute_difference_as_percent_of_the_mean_size": 12.8, "mean_absolute_difference_in_changes_between_members_as_percent_of_their_mean_size": 17.4}, "CCSD(T) against ωB97M-V": {"on_each_member's_sign": {"agree": 2, "disagree": 0}, "on_each_pair's_order": {"agree": 1, "disagree": 0}, "mean_difference": 17.6, "mean_absolute_difference_as_percent_of_the_mean_size": 16.8, "mean_absolute_difference_in_changes_between_members_as_percent_of_their_mean_size": 10.3}, "ωB97M-V in C-PCM against ωB97M-V": {"on_each_member's_sign": {"agree": 2, "disagree": 0}, "on_each_pair's_order": {"agree": 1, "disagree": 0}, "mean_difference": 20.8, "mean_absolute_difference_as_percent_of_the_mean_size": 19.9, "mean_absolute_difference_in_changes_between_members_as_percent_of_their_mean_size": 13.9}}}, {"quantity": "the free energy of the whole reaction with the neutral reagent, between separate molecules with no explicit water at 25 °C, in kJ/mol", "methods_and_checks": ["Each cluster is a free molecule, whose name gives the bond that breaks after a dash, or as atoms 1 and 2 of its SMILES, and one step's rate isn't a film's etch rate. The functionals' values are def2-TZVPD single points by PySCF 2.15.1, in SMD water unless another continuum is named, on B3LYP-D4's structures, which a learned potential proposed, and with B3LYP-D4's vibrations. Any CCSD(T) is Psi4 1.11's DLPNO, with MP2's correction to the basis limit and ωB97M-V's solvation. The separate reactants are the cluster alone, and the etchant with its waters, each at 1 mol/L but for water, which is pure.", "Against eight measured equilibria, ωB97M-V's net reactions are 28 kJ/mol (109%) too favourable for the four in which HF replaces a borate's OH, and 6 (47%) off on average for the rest.", "Against the NBS tables (Wagman et al., J. Phys. Chem. Ref. Data 11, Suppl. 2, 1982), ωB97M-V in SMD hydrates a lone HF 14 kJ/mol (43%) too weakly, and a water 4 kJ/mol (16%) too strongly, which by itself makes the side with HF too high."], "members": [{"member": "SiH₂(SiH₃)–SiH₃", "ωB97M-V": -104.9, "PBE0-D3(BJ)": -81.4, "r²SCAN-D4": -97.3, "LC-ωPBE-D3(BJ)": -89.7, "CCSD(T)": -98.3, "ωB97M-V in C-PCM": -106.2}, {"member": "Si(SiH₃)F₂–SiH₃", "ωB97M-V": -158.3, "PBE0-D3(BJ)": -135.7, "r²SCAN-D4": -154.2, "LC-ωPBE-D3(BJ)": -142.3, "CCSD(T)": -155.2, "ωB97M-V in C-PCM": -159.9}], "agreement": {"margin": 4.0, "all methods": {"on_each_member's_sign": {"agree": 2, "disagree": 0}, "on_each_pair's_order": {"agree": 1, "disagree": 0}}, "PBE0-D3(BJ) against ωB97M-V": {"on_each_member's_sign": {"agree": 2, "disagree": 0}, "on_each_pair's_order": {"agree": 1, "disagree": 0}, "mean_difference": 23.1, "mean_absolute_difference_as_percent_of_the_mean_size": 17.5, "mean_absolute_difference_in_changes_between_members_as_percent_of_their_mean_size": 1.7}, "r²SCAN-D4 against ωB97M-V": {"on_each_member's_sign": {"agree": 2, "disagree": 0}, "on_each_pair's_order": {"agree": 1, "disagree": 0}, "mean_difference": 5.85, "mean_absolute_difference_as_percent_of_the_mean_size": 4.4, "mean_absolute_difference_in_changes_between_members_as_percent_of_their_mean_size": 6.6}, "LC-ωPBE-D3(BJ) against ωB97M-V": {"on_each_member's_sign": {"agree": 2, "disagree": 0}, "on_each_pair's_order": {"agree": 1, "disagree": 0}, "mean_difference": 15.6, "mean_absolute_difference_as_percent_of_the_mean_size": 11.9, "mean_absolute_difference_in_changes_between_members_as_percent_of_their_mean_size": 1.5}, "CCSD(T) against ωB97M-V": {"on_each_member's_sign": {"agree": 2, "disagree": 0}, "on_each_pair's_order": {"agree": 1, "disagree": 0}, "mean_difference": 4.85, "mean_absolute_difference_as_percent_of_the_mean_size": 3.7, "mean_absolute_difference_in_changes_between_members_as_percent_of_their_mean_size": 6.6}, "ωB97M-V in C-PCM against ωB97M-V": {"on_each_member's_sign": {"agree": 2, "disagree": 0}, "on_each_pair's_order": {"agree": 1, "disagree": 0}, "mean_difference": -1.45, "mean_absolute_difference_as_percent_of_the_mean_size": 1.1, "mean_absolute_difference_in_changes_between_members_as_percent_of_their_mean_size": 0.6}}}]}